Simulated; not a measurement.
{"formula": "CsUH2Cl8", "space_group": "P-1", "property": "refractive index and optical absorption", "method": {"name": "r²SCAN+rVV10 by independent particles, moved to HSE06's gap, without excitons, local fields, phonons or spin–orbit coupling", "program": "dft", "known_error": "We have no test on magnets, and in our tests on 54 other crystals with direct gaps over 1.2 eV, it missed the refractive index measured below the gap by 3% on average."}, "notes": ["Spin–orbit coupling, which is left out, splits a partly filled f shell, and may change the gap and this spectrum markedly.", "The onsets share the error of HSE06's gap. We have no test on such magnets, and in our tests on four magnetic dioxides of actinides HSE06 missed the measured gap by 0.3 eV on average.", "Coordinates of k are in the reciprocal axes of the conventional cell.", "The remaining notes are on the crystal's structure and ground state.", "A partly filled 5f shell has several states in r²SCAN, and a calculation can end in one that is up to 0.1 eV per atom above the lowest, with another gap and another ranking of the magnetic orders. In our tests against measurement, r²SCAN bound uranium's fluorides and chlorides too strongly, by 0.06 to 0.24 eV per atom, and most at its highest valences.", "The ground state's moments on uranium are the spins alone, without the orbital moments that spin–orbit coupling brings. The real moments on uranium, and their order, may be quite different, or they may vanish.", "r²SCAN puts the filled 5f levels of uranium too high and the empty ones too low, so the real gap may be much wider than r²SCAN's, as it was by 1.5 to 2 eV in our tests of three dioxides.", "With spin–orbit coupling a gap in r²SCAN+rVV10 is usually too narrow, so it needn't be nearer the real one than the gap without.", "r²SCAN+rVV10 can choose the wrong magnetic order, or give one to a crystal that really has none."], "caution": "Some of these results are doubtful; see the notes after them.", "structure": {"cell": {"a": 6.444, "b": 6.349, "c": 8.185, "alpha": 81.75, "beta": 104.57, "gamma": 98.34}, "sites": [["Cs", "1a", 0, 0, 0], ["U", "1f", 0.5, 0, 0.5], ["H", "2i", 0.1693, 0.5933, 0.7299], ["Cl", "2i", 0.2203, 0.5482, 0.8935], ["Cl", "2i", 0.325, 0.3161, 0.3286], ["Cl", "2i", 0.1325, 0.7767, 0.4527], ["Cl", "2i", 0.5514, 0.8899, 0.2293]], "relaxed_in": "r²SCAN+rVV10", "starting_structure": "a calculated one from the Alexandria database"}, "values": {"refractive_index_at_long_wavelengths": 1.72, "electronic_permittivity": 2.97, "refractive_index_at_589_nm": 1.75, "refractive_index_at_589_nm_by_polarisation": {"at 28° from a": 1.73, "at 26° from b": 1.74, "at 29° from c": 1.79}, "birefringence_at_long_wavelengths": 0.051, "birefringence_at_589_nm": 0.054, "abbe_number": 33, "onset_of_direct_absorption_at_1_per_μm_eV": 4.88, "onset_above_band_gap_eV": 1.11, "onset_of_direct_absorption_at_10_per_μm_eV": 5.06, "direct_absorption_at_589_nm_per_μm": 0, "efficiency_of_an_ideal_solar_cell_0.5_μm_thick_by_direct_absorption_percent": 0.0}, "ground_state": {"method": "r²SCAN+rVV10", "program": "dft", "energy_above_hull_meV_per_atom": 0, "magnetic_order": "ferromagnetic", "kind_of_order_is_decided_in_this_method": false}, "notes_on_the_results": {"notes": ["Every transition is moved up by 2.12 eV, which makes the least direct gap 3.81 eV, as in HSE06. The band gap in HSE06 is 3.76 eV, and without phonons nothing is absorbed between the two.", "The transition across r²SCAN+rVV10's least direct gap, at the zone-boundary point k = (0.5, 0, 0), is forbidden or nearly so: its Kane energy 2|p|²/m is under 0.01 eV. No transition at that point up to 3.0 eV higher has a mean Kane energy of 1 eV.", "Direct absorption that is under 1 per μm, but can still matter in a thick piece, begins at the least direct gap of 3.81 eV.", "Some polarisation reaches 1 per μm at 4.86 eV, and at 4.98 eV all of them do, a spread of 0.12 eV. The first polarisation lies at 44° from b and the last at 43° from c, 89° apart.", "Up to 11 eV, the mean ε₂, smoothed by 0.1 eV, has peaks of 2.8 at 5.3 eV, 3.0 at 7.3 eV, 1.6 at 8.1 eV and 2.7 at 9.2 eV.", "The shift exceeds the gap that it corrects, so the strength of the absorption near the edge is uncertain. Where that absorption is strong, the index is uncertain too, even at long wavelengths. In a magnet one shift for all transitions is crude, and those within an ion's own shell, which colour many such crystals, are missing. With uranium, spin–orbit coupling could lower the edge by anything from almost nothing to about 1.2 eV, and no value from this spectrum is corrected for that. If p, d or f levels of uranium form a band edge, spin–orbit coupling mixes them, which can brighten a weak or forbidden transition, though not one that parity forbids, and can shrink the spread between polarisations. r²SCAN+rVV10 misplaces the f levels of uranium, so the transitions from or to them are unreliable.", "The remaining notes are on the crystal's structure and ground state.", "The crystal's relaxation moved far from the starting structure.", "The crystal's strongest bonds, judged by their lengths, formed layers before its relaxation, and now form a three-dimensional network.", "The magnetic order is undecided, since the lowest states are too close to rank with confidence."]}, "run_times": {"this_property": ["HSE06 single point with band energies, 2 runs (12 atoms, 32 k-points, bands at 4 k-points, spin-polarised): 5.4 to 6.4 min each on 16 vCPUs (Intel Xeon).", "PBEsol+U single point, 2 runs (12 atoms, 12 k-points, spin-polarised): 11 to 13 s each on 4 vCPUs (Intel Xeon).", "PBEsol+U search for the lowest filling of the orbitals (12 atoms, 12 k-points, spin-polarised, light settings): 82 s on 4 vCPUs (Intel Xeon).", "r²SCAN+rVV10 single point with independent-particle optics, 2 runs (12 atoms, 144 k-points, spin-polarised): 68 s (1 k-point for the optics, 34 empty bands) and 12 min (70 empty bands, k·p interpolation between the k-points) on 16 vCPUs (Intel Xeon).", "Together these used 6.7 vCPU-hours."]}}